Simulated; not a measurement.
{"formula": "Eu2NiPdGa4", "space_group": "Amm2", "property": "plasma frequency and Fermi velocity", "method": {"name": "r²SCAN", "program": "The DFT code and BoltzTraP2 26.3.1", "known_error": "In our tests on 28 metals, its plasma frequencies missed the measured ones by 13% in the median and were mostly too high, most of all in the magnets Fe and FeSn, at 1.7 and 2.6 times the measured."}, "notes": ["BoltzTraP2 interpolated the bands from 1540 irreducible k-points. The sums over the Fermi surface are at 300 K, without spin–orbit coupling. The plasma frequency is Drude's, unscreened. All electrons are taken to have one mean free path λ, which isn't calculated. Correlations that make electrons heavier are left out.", "These are the figures of the magnetic order that is given, and can change much with that order.", "The remaining notes are on the crystal's structure and ground state.", "r²SCAN puts Eu's filled 4f levels too high, which narrows the gap of a compound of divalent Eu or closes it, and its volume can be 5% too small.", "r²SCAN can choose the wrong magnetic order in a metal."], "values": {"plasma_frequency_eV": 3.62, "rms_fermi_velocity_1e5_m_per_s": 3.92, "resistivity_times_mean_free_path_1e-16_ohm_m2": 16.3, "lowest_plasma_frequency_eV": 3.26, "highest_plasma_frequency_eV": 4.16, "resistivity_times_mean_free_path_along_best_axis_1e-16_ohm_m2": 12.3, "resistivity_times_mean_free_path_along_worst_axis_1e-16_ohm_m2": 21.1, "spin_polarisation_of_current_percent": -19}, "structure": {"cell": {"a": 7.105, "b": 4.103, "c": 10.828}, "sites": [["Eu", "2a", 0, 0, 0], ["Eu", "2b", 0.5, 0, 0.1077], ["Ni", "2a", 0, 0, 0.2696], ["Pd", "2b", 0.5, 0, 0.8339], ["Ga", "4c", 0.1822, 0, 0.7172], ["Ga", "4c", 0.292, 0, 0.3844]], "relaxed_in": "r²SCAN", "starting_structure": "a calculated one from the Open Quantum Materials Database"}, "ground_state": {"method": "r²SCAN", "program": "dft", "energy_above_hull_meV_per_atom": 34, "magnetic_order": "ferromagnetic"}, "notes_on_the_results": {"notes": ["The plasma frequency is 4.16 eV along b, 3.38 along c and 3.26 along a, with a root mean square of 3.62.", "The resistivity times λ is 12.3 × 10⁻¹⁶ Ω m² along b, 18.1 along c and 21.1 along a, with a harmonic mean of 16.3.", "The mean plasma frequency is 2.31 eV for the majority spin and 2.79 eV for the minority spin, which add in squares. In these sums the two spins have 0.45 and 0.19 states per eV and atom, with root-mean-square velocities of 2.97 and 5.56 × 10⁵ m/s. With one relaxation time, the current's spin polarisation is 19%, in favour of the minority spin."]}, "run_times": {"this_property": ["r²SCAN single point with band energies, 9 runs (8 atoms, 640 k-points, spin-polarised): from 44 s (bands at 514 k-points) to 1.8 min (bands at 320 k-points) on 16 vCPUs (Intel Xeon), summing to 11 min.", "BoltzTraP2, band interpolation and Boltzmann transport, 4 runs (8 atoms): from 12 s (24 bands, 102 irreducible k-points) to 26 s (25 bands, 1,540 irreducible k-points) on 4 vCPUs (Intel Xeon), summing to 73 s.", "Together these used 2.9 vCPU-hours."]}}